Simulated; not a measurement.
{"formula": "BSb", "space_group": "F-43m", "property": "relaxed structure and ground state", "method": {"name": "revPBE+D3", "program": "dft", "in_general": "The crystal is relaxed with density functional theory in a plane-wave PAW code, using revPBE+D3, with spin. That is revPBE, a GGA functional, with the D3(BJ) correction for dispersion forces. DFT starts from a learned potential's guess (PET-MAD or PET-OMat) where that lies near the starting structure, and from the starting structure too where the guess goes far. A few collinear magnetic orders are tried wherever a moment survives, and the relaxation keeps the starting symmetry unless such an order lowers it. All this is at 0 K, for perfectly ordered crystals, without zero-point energy, spin–orbit coupling or a Hubbard U."}, "structure": {"cell": {"a": 5.198}, "sites": [["B", "4a", 0, 0, 0], ["Sb", "4c", 0.25, 0.25, 0.25]], "relaxed_in": "revPBE+D3", "starting_structure": "a calculated one from the Materials Project", "before_relaxation": {"space_group": "F-43m", "cell": {"a": 5.282}, "sites": [["B", "4a", 0, 0, 0], ["Sb", "4c", 0.25, 0.25, 0.25]]}}, "values": {"volume_Å3_per_atom": 17.56, "density_g_per_cm3": 6.27, "formation_energy_eV_per_atom": 0.338, "band_gap_eV": 0.72, "least_direct_gap_eV": 2.81, "magnetic_order": "none"}, "notes_on_the_results": {"notes": ["Relaxed BSb: space group F-43m, 2 atoms in the primitive cell, 17.56 Å³ per atom, 6.27 g/cm³", "Neighbours: B has 4 Sb at 2.25 Å. Sb has 4 B at 2.25 Å [SbB₄ tetrahedron]. The shortest Sb–Sb distance is 3.68 Å.", "Formation energy: 0.338 eV per atom, from α-rhombohedral B (space group R-3m) and rhombohedral Sb (space group R-3m).", "Magnetism: no moments survive from a start with parallel spins.", "Band gap (revPBE+D3): 0.72 eV, indirect, from Γ to X. The least direct gap is 2.81 eV, at Γ."]}, "run_times": {"this_calculation": ["The learned potential PET-MAD, first guess at the structure, which DFT may not use (2 atoms): 13 s on 4 vCPUs (AMD EPYC).", "revPBE+D3 single point, 2 runs (2 atoms): 5 s (6×6×6 k-mesh, spin-polarised) and 5 s (1,024 k-points) on 4 vCPUs (Intel Xeon).", "revPBE+D3 relaxation (2 atoms, 8×8×8 k-mesh, 4 steps): 12 s on 4 vCPUs (Intel Xeon).", "revPBE+D3 single point with band energies, 2 runs (2 atoms, 9×9×9 k-mesh): 10 s (bands at 12 k-points) and 12 s (bands at 132 k-points) on 4 vCPUs (Intel Xeon).", "s-dftd3, D3 dispersion energies at several volumes (2 atoms): 2 s on 4 vCPUs (AMD EPYC).", "Together these used 3.9 vCPU-minutes."]}}